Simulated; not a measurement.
{"step": "H in the O vacancy + H on a nearby anion → the vacancy + H₂, in a cell of charge +2", "site": "a vacancy of O", "place": "6.6 Å into the amorphous InGaZn₄O₇ from interface 2, amorphous InGaZn₄O₇ over amorphous HfO₂", "stack": "amorphous HfO₂ on amorphous InGaZn₄O₇", "series": ["the reactions of one O vacancy (at O102, a vacancy of O) in a stack of amorphous HfO₂ on amorphous InGaZn₄O₇, by the reagent", "the step H in the O vacancy + H on a nearby anion → the vacancy + H₂, in a cell of charge +2, at the O vacancy of amorphous InGaZn₄O₇ in a stack of amorphous HfO₂ on amorphous InGaZn₄O₇, by its depth at interface 2, amorphous InGaZn₄O₇ over amorphous HfO₂"], "model": "The clean cell has 263 atoms and is 11.0 × 11.0 Å in the plane. It repeats 14 Å of amorphous InGaZn₄O₇ and 12 Å of amorphous HfO₂, with no vacuum. The periodic stack has 14 Å of amorphous InGaZn₄O₇ and 12 Å of amorphous HfO₂, with two abrupt interfaces and no hydrogen. Both glasses were melted and quenched together, with walls to keep their cations from mixing, on the learned potential NEP89, and then annealed on the learned potential PET-MAD, while a restraint kept the layers from polarising along the normal. This one was chosen from 10 that r²SCAN relaxed, by their energies, gaps, built-in fields and odd coordinations. r²SCAN aged it by keeping whichever of 560 local disturbances lowered it, and relaxed its atoms and its period at a fixed area. It is one model of many possible local structures.", "method": "Plane-wave PAW DFT in our DFT code, with waves that fade out about a cutoff of 510 eV and end at 561, the one k-point (¼, ¼, ¼) and 0.01 eV of Gaussian smearing. A model of springs sketched routes for this step, with its possible partners and the sides from which they meet. A learned potential followed those, and proposed 4 routes. The meta-GGA r²SCAN took a single point at each one's top, and relaxed the ends of each, with all atoms free in a fixed lattice. It ran a climbing-image nudged elastic band of five inner images on 3 of them, and the one with about the lowest top is given, with a preference for the named bonds and for low ends. The screened hybrid HSE06 then relaxed that route's ends and band again. The values in the double range-separated hybrid HISS are single points on HSE06's structures. A charge's periodic images are removed by this study's own solution of Komsa and Pasquarello's model for layered dielectrics. A band edge is the bulk's in the same functional, lined up by the potential in its layer. Every functional's start, top and end were solved with a search for lower electronic states. This is one step at one site of one model, and another mechanism can be lower. The energies have no vibrations, tunnelling or temperature.", "known_errors": "Against 10 measured activation energies of H₂'s reaction with dangling bonds and of the H's loss, with zero-point terms, HSE06 was 0.35 eV off on average (16% of their size). That missed our marks, but beat predicting no change between like cases. The others' mean misses were: HISS 0.36 eV (17%), r²SCAN 0.39 eV (18%). At the Si and Ge of a channel, its barriers counted from H₂ in the gas were on average 0.33 eV too low (21%), and its energies to free an H atom 0.48 eV too high (18%). Some of the measured barriers count from H₂ dissolved in the oxide, which could move that first error by 0.1 eV (6%) either way. Those are all in Si, SiGe, SiC or SiO₂, and no other material's, passivant's or step's energy was checked. In 162 cases drawn at random, a wider search from another seed found a top over 0.1 eV lower in r²SCAN for 11, by up to 1.05 eV (65% of its barrier). In 124 cases, VASP's r²SCAN barrier on the same structures differed by 0.01 eV on average (0.9%).", "notes": ["The two paths differ in whether Ga3–O67 changes, so some of the functionals' spread may come from that."], "conventions": "The reaction energy is the end's less the start's. Each is this route's own local minimum, with the reactants or the products side by side, and their lowest form can lie well under it. Atoms keep their numbers in the clean stack, but for added ones and the site's own H, which follow those, and z runs across the layers. Each near atom is given in one periodic image, so a bond may cross the cell's edge. An IAO charge is an atom's charge in our DFT code's intrinsic atomic orbitals. This thin cell's gap is wider than the bulk's, so it can hold a carrier on atoms that it would leave in a thick layer.", "bonds_in_HSE06": {"broken": ["Ga5–H264", "In13–O73", "Zn41–O222", "O208–H265"], "formed": ["Ga5–O198", "In13–O208", "H264–H265"]}, "barrier_eV": {"HSE06": 1.76, "HISS": 1.81, "r²SCAN": 1.65}, "reaction_energy_eV": {"HSE06": 0.88, "HISS": 0.96, "r²SCAN": 0.74}, "agreement_of_the_functionals": {"spread_of_the_barrier": "0.16 eV, or 9% of HSE06's barrier", "all_give_the_reaction_energy_one_sign": true}, "paths": {"HSE06": {"distance_along_it_angstrom": [0.0, 1.26, 2.64, 3.69, 4.78, 5.54, 6.14], "uncorrected_energy_eV": [0.0, 0.18, 0.58, 1.78, 1.28, 0.97, 0.95], "lengths_angstrom": {"Ga5–O198": [4.12, 4.08, 3.84, 3.33, 2.2, 1.94, 1.93], "Ga5–H264": [1.6, 1.59, 1.6, 1.98, 2.71, 2.89, 3.12], "In13–O73": [2.2, 2.2, 2.22, 2.28, 2.44, 2.67, 2.72], "In13–O208": [3.04, 2.77, 2.42, 2.22, 2.21, 2.24, 2.25], "In19–H264": [2.28, 2.5, 2.84, 2.84, 2.8, 2.73, 2.67], "Zn41–O222": [2.15, 2.11, 2.12, 2.24, 2.4, 2.62, 2.68], "Zn47–H264": [2.65, 2.53, 2.59, 2.72, 2.54, 2.5, 2.48], "Zn49–H264": [2.87, 2.82, 2.69, 2.69, 2.69, 2.73, 2.52], "O208–H265": [0.97, 0.97, 0.97, 1.66, 2.3, 2.48, 2.64], "H264–H265": [3.3, 2.64, 1.67, 0.82, 0.75, 0.75, 0.75]}}, "r²SCAN": {"distance_along_it_angstrom": [0.0, 0.97, 1.91, 2.97, 3.82, 5.03, 6.11], "uncorrected_energy_eV": [0.0, 0.13, 0.39, 0.7, 1.67, 0.97, 0.82], "lengths_angstrom": {"Ga3–O67": [2.71, 2.79, 2.84, 2.87, 2.84, 2.76, 2.29], "Ga5–O198": [4.11, 4.07, 4.02, 3.68, 3.25, 2.01, 1.94], "Ga5–H264": [1.6, 1.59, 1.58, 1.61, 1.97, 2.81, 3.11], "In13–O73": [2.21, 2.2, 2.2, 2.23, 2.28, 2.45, 2.59], "In13–O208": [3.02, 2.84, 2.54, 2.39, 2.23, 2.22, 2.26], "In19–H264": [2.28, 2.42, 2.63, 2.92, 2.84, 2.81, 2.68], "Zn41–O222": [2.14, 2.12, 2.1, 2.13, 2.24, 2.41, 2.66], "Zn47–H264": [2.65, 2.56, 2.53, 2.63, 2.73, 2.52, 2.46], "Zn49–H264": [2.86, 2.83, 2.75, 2.68, 2.68, 2.68, 2.52], "O208–H265": [0.98, 0.97, 0.98, 0.98, 1.63, 2.35, 2.62], "H264–H265": [3.31, 2.85, 2.19, 1.54, 0.83, 0.75, 0.75]}}}, "hydrogen's_vibrations_in_r²SCAN": {"moving_atoms_with_all_others_held": ["H264", "H265"], "harmonic_modes_per_cm": {"start": [641, 697, 714, 996, 1733, 3387], "top": ["226i", 382, 800, 1027, 1264, 3019], "end": [135, 193, 456, 481, 552, 4232]}, "zero_point_energy_to_add_eV": {"barrier": {"H": -0.104, "D": -0.073}, "reverse_barrier": {"H": 0.027, "D": 0.019}, "reaction_energy": {"H": -0.131, "D": -0.093}}}, "rates": {"about": "Estimates as (kT/h) exp(−barrier/kT), with any zero-point term above, and with no entropy or tunnelling. They are for atoms that already lie as at that end, so the supply of a reactant isn't in them. A barrier under 0.15 eV has none, nor has a path with no top between its ends, or an end that is held or that lies over a dip. The isotope ratio is from the harmonic partition functions of the modes above. An error of 0.1 eV is a factor of 18 at 125 °C, and of 6 at 400 °C.", "forward at 125 °C": {"log10_per_second": {"HSE06": -8.0, "HISS": -8.7, "r²SCAN": -6.7}, "spread_in_decades": 2.0, "rate_over_that_with_D_for_every_moving_H": 2.5}, "forward at 400 °C": {"log10_per_second": {"HSE06": 0.7, "HISS": 0.4, "r²SCAN": 1.6}, "spread_in_decades": 1.2, "rate_over_that_with_D_for_every_moving_H": 1.9}, "reverse at 125 °C": {"spread_in_decades": 0.6, "rate_over_that_with_D_for_every_moving_H": 1.5}, "reverse at 400 °C": {"spread_in_decades": 0.4, "rate_over_that_with_D_for_every_moving_H": 1.6}}, "electrons_in_HSE06": {"gap of amorphous InGaZn₄O₇, eV": 2.47, "start": {"iao_charges": {"H264": -0.21, "H265": 0.37, "Ga5": 0.83, "Zn49": 1.51, "Zn47": 1.49, "In19": 1.16, "O208": -0.95}}, "top": {"iao_charges": {"H264": -0.07, "H265": 0.12, "Ga5": 0.98, "Zn49": 1.51, "Zn47": 1.48, "In19": 1.19, "O208": -1.02}}, "end": {"iao_charges": {"H264": 0.0, "H265": 0.03, "Ga5": 0.95, "Zn49": 1.52, "Zn47": 1.49, "In19": 1.18, "O208": -1.07}}}, "ends_in_HSE06": {"start": [{"atom": "H264", "bonds_angstrom": {"Ga5": 1.602}}, {"atom": "H265", "bonds_angstrom": {"O208": 0.974}}, {"atom": "Ga5", "bonds_angstrom": {"H264": 1.602, "O204": 1.838, "O73": 1.847, "O222": 1.876}, "bond_angles_degrees": [98.8, 105.7, 108.1, 112.3, 112.8, 118.5]}, {"atom": "Zn49", "bonds_angstrom": {"O123": 1.934, "O86": 1.944, "O74": 1.945, "O109": 2.199}, "bond_angles_degrees": [83.6, 97.2, 100.3, 101.9, 124.8, 131.6]}, {"atom": "Zn47", "bonds_angstrom": {"O100": 1.909, "O67": 1.932, "O124": 2.02}, "bond_angles_degrees": [94.2, 102.5, 159.4]}, {"atom": "In19", "bonds_angstrom": {"O118": 2.069, "O87": 2.133, "O128": 2.186, "O123": 2.217, "O208": 2.228}}, {"atom": "O208", "bonds_angstrom": {"H265": 0.974, "Zn60": 2.05, "Zn25": 2.218, "In19": 2.228}, "bond_angles_degrees": [94.6, 94.8, 96.1, 105.3, 118.9, 137.3]}], "end": [{"atom": "H264", "bonds_angstrom": {"H265": 0.751}}, {"atom": "H265", "bonds_angstrom": {"H264": 0.751}}, {"atom": "Ga5", "bonds_angstrom": {"O204": 1.834, "O222": 1.834, "O73": 1.858, "O198": 1.932}, "bond_angles_degrees": [102.1, 103.4, 103.6, 103.6, 120.2, 125.6]}, {"atom": "Zn49", "bonds_angstrom": {"O123": 1.928, "O74": 1.941, "O86": 1.947, "O109": 2.188}, "bond_angles_degrees": [84.6, 97.9, 98.9, 101.1, 124.7, 132.4]}, {"atom": "Zn47", "bonds_angstrom": {"O100": 1.957, "O67": 1.984, "O124": 2.01, "O79": 2.197}, "bond_angles_degrees": [78.4, 94.5, 101.6, 102.9, 118.3, 153.6]}, {"atom": "In19", "bonds_angstrom": {"O118": 2.087, "O208": 2.094, "O87": 2.122, "O123": 2.212, "O128": 2.28}}, {"atom": "O208", "bonds_angstrom": {"Zn60": 1.955, "In19": 2.094, "Zn25": 2.196, "In13": 2.25}, "bond_angles_degrees": [92.3, 94.2, 94.6, 100.8, 121.1, 140.8]}]}, "near_atoms_in_HSE06_angstrom": {"start": {"H265": [-2.68, 0.13, 0.75], "H264": [0.58, -0.26, 0.4], "O208": [-2.31, -0.47, 0.08], "Ga5": [1.06, -0.12, -1.12], "In19": [-0.96, -1.54, 1.49], "O222": [-0.07, 1.12, -1.97], "Zn49": [-0.6, 1.98, 1.75], "Zn60": [-2.11, 0.69, -1.6], "O123": [-0.88, 0.32, 2.7], "O73": [0.8, -1.55, -2.26], "O74": [-1.5, 2.5, 0.11], "O128": [-0.41, -2.97, -0.06], "In13": [-1.2, -2.43, -1.96], "O204": [2.84, 0.32, -1.26], "Zn47": [2.83, -0.45, 1.8], "O67": [2.85, -1.96, 0.59], "O100": [2.14, 1.0, 2.84], "O223": [-1.88, -0.78, -3.05], "O118": [0.31, -2.5, 2.81], "O86": [0.85, 3.28, 1.84], "Zn41": [-0.15, -0.06, -3.76], "O87": [-2.79, -2.48, 2.06], "O79": [3.97, 1.55, 0.95], "Zn25": [-3.97, -1.93, 0.18], "Ga10": [-2.73, 3.57, 1.0], "O103": [-3.18, -3.06, -1.27], "O109": [-2.21, 3.13, 2.71], "O140": [-3.95, 0.35, 2.39], "Ga4": [3.31, 2.44, 2.54], "Zn43": [-5.06, 1.01, 0.85], "O198": [2.5, 1.95, -4.37], "O98": [-0.12, 2.78, 4.46], "O110": [-5.34, -0.6, -0.22], "Zn40": [4.31, -2.81, 1.57], "O124": [4.29, -1.18, 2.98]}, "top, those over 0.1 Å from the start": {"H265": [0.0, 0.0, 0.0], "H264": [0.76, 0.19, 0.24], "O208": [-1.52, -0.6, -0.29], "Ga5": [1.24, 0.1, -1.67], "In19": [-1.06, -1.58, 1.51], "O222": [-0.01, 1.29, -2.2], "O128": [-0.35, -3.06, -0.01], "In13": [-1.25, -2.25, -1.76], "O204": [2.94, 0.33, -1.21], "O223": [-1.95, -0.75, -3.13], "Zn41": [-0.33, -0.09, -3.94], "O87": [-2.92, -2.45, 2.0], "O79": [4.04, 1.5, 1.01], "Zn25": [-4.08, -2.03, 0.28], "O103": [-3.24, -3.03, -1.2], "O140": [-3.98, 0.32, 2.49], "Zn43": [-4.94, 0.99, 0.9], "O198": [2.49, 1.9, -4.18], "Zn40": [4.24, -2.89, 1.62]}, "end, those over 0.1 Å from the start": {"H265": [0.43, 0.24, 0.07], "H264": [0.86, 0.3, 0.68], "O208": [-2.0, -0.74, -0.24], "Ga5": [1.54, 0.56, -2.36], "In19": [-1.0, -1.44, 1.46], "O222": [-0.07, 1.4, -2.09], "Zn60": [-1.98, 0.77, -1.49], "O73": [1.01, -1.2, -2.64], "O128": [-0.24, -2.91, -0.1], "In13": [-1.34, -2.25, -1.77], "O204": [2.89, 0.41, -1.13], "Zn47": [3.05, -0.3, 1.68], "O67": [3.08, -1.85, 0.44], "O223": [-1.96, -0.8, -3.15], "Zn41": [-0.32, -0.44, -4.02], "O79": [4.1, 1.54, 1.06], "Zn25": [-3.85, -1.84, 0.18], "O140": [-3.94, 0.38, 2.49], "Zn43": [-4.86, 1.03, 0.87], "O198": [2.34, 1.58, -3.79]}}, "other_routes_in_r²SCAN": ["Its top lies 0.01 eV over the given one's.", "Its top lies 0.09 eV over the given one's."], "run_times": ["r²SCAN relaxation in our DFT code (263 atoms): 108 s on 16 vCPUs (AMD EPYC).", "r²SCAN single point with a search for lower states in our DFT code, 4 runs (263 to 264 atoms): 173 to 340 s each on 32 vCPUs (AMD EPYC, Intel Xeon).", "sketches of the reaction's routes from a model of springs: 4 s on 2 vCPUs (AMD EPYC).", "searches for saddles and their ends with a learned potential, and not DFT (264 atoms): 31 s on one shared H100.", "r²SCAN single point in our DFT code, 4 runs (264 atoms): 66 to 88 s each on 16 vCPUs (AMD EPYC).", "r²SCAN relaxation of a reaction's end in our DFT code, 8 runs (264 atoms): 204 to 476 s each on 16 vCPUs (AMD EPYC, Intel Xeon).", "r²SCAN elastic band in our DFT code, 3 runs (264 atoms): 853 to 1,258 s each on 32 vCPUs (AMD EPYC, Intel Xeon).", "HSE06 relaxation in our DFT code (263 atoms): 42 s on one H200.", "HSE06 single point with a search for lower states in our DFT code (263 atoms): 1,211 s on 32 vCPUs (AMD EPYC).", "HSE06 relaxation of a reaction's end in our DFT code, 2 runs (264 atoms): 29 to 44 s each on one H200.", "HSE06 elastic band in our DFT code (264 atoms): 161 s on one H200.", "HSE06 single point with a search for lower states in our DFT code, 3 runs (264 atoms): 59 to 67 s each on one H200.", "HISS single point with a search for lower states in our DFT code, 3 runs (264 atoms): 78 to 95 s each on one H200.", "HISS single point with a search for lower states in our DFT code (263 atoms): 1,617 s on 32 vCPUs (AMD EPYC).", "r²SCAN displacements of hydrogen in our DFT code, 3 runs (264 atoms): 543 to 728 s each on 16 vCPUs (AMD EPYC, Intel Xeon)."]}